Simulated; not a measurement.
{"formula": "Na2Ca2ReO6", "space_group": "C2/m", "property": "band gap", "method": {"name": "HSE06, without phonons or spin–orbit coupling", "program": "dft", "known_error": "In our one test on a magnet of a 4d or 5d metal HSE06's gap was about 2 eV wider than the measured one, and in 44 magnetic insulators of 3d metals it missed by 0.7 eV on average."}, "notes": ["Whether the gap is direct is judged in the zone of the magnetic cell, which is twice as large as the crystal's primitive cell and folds its bands.", "Spin–orbit coupling, which is left out, may change this gap.", "An atomic sphere holds only a third to three quarters of a 4d or 5d ion's spin.", "The remaining notes are on the crystal's structure and ground state.", "The magnetic orders were compared without spin–orbit coupling, which is strong on Re, and can change which is lowest.", "r²SCAN can choose the wrong magnetic order, or give one to a crystal that really has none."], "caution": "Some of these results are doubtful; see the notes after them.", "structure": {"cell": {"a": 5.786, "b": 9.678, "c": 5.787, "beta": 107.55}, "sites": [["Na", "4g", 0, 0.1552, 0], ["Ca", "4h", 0, 0.3387, 0.5], ["Re", "2c", 0, 0, 0.5], ["O", "4i", 0.2174, 0, 0.2988], ["O", "8j", 0.1938, 0.1452, 0.6934]], "relaxed_in": "r²SCAN", "starting_structure": "a calculated one from the Alexandria database"}, "values": {"band_gap_eV": 1.48, "gap_type": "indirect, but nearly direct", "least_direct_gap_eV": 1.5, "band_gap_with_spin_orbit_eV": null, "sizes_of_the_largest_moments_within_atomic_spheres_μB": {"Re": 0.46}}, "ground_state": {"method": "r²SCAN", "program": "dft", "energy_above_hull_meV_per_atom": 82, "band_gap_eV": 0.29, "band_gap_with_spin_orbit_eV": 0.27, "magnetic_order": "antiferromagnetic"}, "notes_on_the_results": {"notes": ["HSE06 can hold up moments and open a false gap in a compound of a 4d or 5d metal that is really a metal, as many ruthenates and molybdates are.", "HSE06 with spin–orbit coupling isn't set up here for magnets. The change that the coupling makes in r²SCAN would leave a gap of 1.46 eV, but what it does to this partly filled shell there needn't hold in HSE06."]}, "run_times": {"this_property": ["HSE06 single point with band energies, 2 runs (22 atoms, 30 k-points, spin-polarised): 1.8 min (bands at 7 k-points) and 2.4 min (bands at 6 k-points) on 16 vCPUs (Intel Xeon)."]}}